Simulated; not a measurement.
{"step": "AlH3(N(CH3)3)* → AlH2(N(CH3)3)* + H*", "covered_by": "hfac*, 4 in the cell, or 2.2 a nm²", "abbreviations": {"hfac": "hexafluoroacetylacetonate, C5HO2F6"}, "face": "θ-CuAl₂(001)", "about": "Part of a network of reactions for the thermal atomic layer deposition of CuAl2 on itself. The slab was cut from the crystal at rev-vdW-DF2's lattice (a = 6.044, c = 4.870 Å), and is 7.1 Å thick, with its lowest 55% of atoms held and Al outermost. In rev-vdW-DF2 it had the lowest surface energy of 29 endings of 9 low-index faces that aren't polar, each in its smallest cell, at chemical potentials midway between those of the film's equilibria with its two neighbouring solids. In rev-vdW-DF2's tests of this slab with Cl, CO and an adatom, a finer k-mesh than the energies' moved an energy of adsorption by up to 0.07 eV (5.8%), a wider cell (where the site was the same) by 0.02 eV (1.8%), and more held layers by 0.10 eV (8.0%), where the percentages are of those energies' mean size. The film is taken to be this form of the crystal, though it may grow in another, or be amorphous.", "method": "Plane-wave PAW DFT in our DFT code. rev-vdW-DF2 made the structures and vibrations, from starts that learned potentials proposed, and r²SCAN+rVV10, optB88-vdW and RPBE are single points on those structures. optB88-vdW is close kin to rev-vdW-DF2, so their agreement shows little. RPBE has no dispersion, so it binds large fragments too weakly, to the slab and to each other. A star marks what is adsorbed. Energies are electronic, with no zero-point energy unless they say so. PET-MAD ran with D3 dispersion. The slab is Al80Cu30, with its lowest 60 atoms held, in a cell of 1.83 nm² by 27.5 Å, with a dipole correction. Its k-mesh is 2×2 shifted for structures and 3×3 for energies, which are extrapolated from a Gaussian smearing of 0.2 eV. Each energy had a search for lower electronic states. rev-vdW-DF2's also tested for a magnet, and the other methods have spin only where it found one. In a bond or a structure the slab's atoms are marked (s) and the layer's (l), and z is from the slab's highest atom under the layer alone. Atoms count as bonded within 1.22 times the sum of their covalent radii plus 0.1 Å, and hollows of different stacking aren't told apart. Wavenumbers are with the slab held still, so by the reduced mass the stretch of a bond to one of its atoms is too low, by up to about half where that atom is much the lighter. The layer is held still too, so the stretch of a heavy atom's bond to one of its light atoms can be several times too low. The layer's copies are spectators, and whatever the equation names is added to them. Every structure has that same count, which stay whole on the slab but are arranged anew, and its energy is taken against the layer alone, as its own search arranged it, which needn't be the lowest way. What is added can squeeze the spectators into the rest of a small cell, which can cost more than on a wide face at this coverage. Only a metal atom that is added, bare or in a complex, may bond to spectators, and not if one of its ligands is their like. Any other bond to one counts as another species, and so as another step. Whether such a layer would form, or last at a process's temperature, isn't tested here. Each reactant and product is at its lowest found, in a cell of its own with the whole layer. But AlH3(N(CH3)3)* was sought by landing the free molecule, so a lower form may lie behind a barrier. A path may pass through such a form, and the values still count from the given one.", "the_layer_alone_in_rev-vdW-DF2": {"copies_by_their_bonds": {"C to 1 Al; O to 1 Al; O to 2 Al": 2, "C to 1 Al; O to 2 Al (×2)": 2}}, "search": "The learned potential PET-MAD began 18 scans and 40 guesses with the bonds half made, tried tops in 64 further arrangements of the spectators, and refined the lowest. DFT tried 3 of its lowest paths, and a lower one may exist. Moves between sites, of the spectators too, are taken to be faster than the step.", "known_errors": ["Against 15 barriers of small molecules on Ru, Rh, Ir and NiAl, derived from measurements (three are those of functionals that match molecular beams, one of them RPBE), the mean absolute error was 0.41 eV (46% of the mean size) in rev-vdW-DF2, 0.50 (55%) in r²SCAN+rVV10, 0.35 (39%) in optB88-vdW and 0.16 (18%) in RPBE. On average rev-vdW-DF2 put the 7 from the gas 0.56 eV (77%) too low, the 5 splittings on the surface 0.29 eV (31%) too low and the 3 recombinations 0.28 eV (22%) too high. In rev-vdW-DF2, 29 differences between them of over 0.2 eV (0.87 on average) were 58% off, and 86% had the right sign. So rev-vdW-DF2 missed our pass mark (0.2 eV and 25%, with differences under 50% off and 85% right in sign). RPBE met it. Trends between faces are barely tested. No measured case had a halogen, a precursor or a large ligand, or was on Mo or a silicide.", "In all 26 whole reactions that were checked against tabulated enthalpies (of metal halides, carbonyls and RuO₄), all four methods put the way from the gaseous precursor to the film too far uphill, by a mean 1.6 to 1.9 eV a molecule (47% to 57% of the mean size). Their spread doesn't show this error, and how it's shared among the steps is unknown.", "That check is of clean faces. Among spectators only two values were checked, water's binding among O on Ru and CO's barrier to burning among O on Rh (with 0.44 of a layer, against the measured 0.5), and the mean absolute error was 0.18 eV (20% of the mean size) in rev-vdW-DF2, 0.33 (37%) in r²SCAN+rVV10, 0.18 (21%) in optB88-vdW and 0.27 (30%) in RPBE. These are too few for a pass.", "A lower arrangement may exist. A fragment that is no step's reactant has seldom had such a start.", "Of 161 random states and tops on covered faces, a search twice as long from another seed found one lower by over 0.1 eV for 29 (18%), by 1.12 eV at most, and only a higher one for 25. It found one for 1 of the 2 that had none.", "In 14 random cases with no spin in the narrower cells, VASP's r²SCAN+rVV10 gave the saddles' heights over their two ends within 0.008 eV of this program's on average (1.0% of their mean size), and 0.04 eV at worst."], "outcome": "The top is a saddle that was converged on DFT's forces, with a negative curvature along its mode. DFT relaxations from its two sides gave the structures before and after it. Those could stop at 0.05 eV/Å, so either may be a shelf and no true minimum.", "top_above_the_reactants_eV": {"covered": {"r²SCAN+rVV10": 0.62, "optB88-vdW": 0.51, "RPBE": 0.42}, "clean": {"rev-vdW-DF2": 0.65, "r²SCAN+rVV10": 0.64, "optB88-vdW": 0.69, "RPBE": 0.66}}, "top_above_the_free_molecule_eV": {"covered": {"r²SCAN+rVV10": -1.86, "optB88-vdW": -1.66, "RPBE": 0.06, "signs": "differ, but only by RPBE's"}, "clean": {"rev-vdW-DF2": -1.1, "r²SCAN+rVV10": -1.36, "optB88-vdW": -1.04}}, "rise_of_the_top_from_the_clean_face_eV": {"r²SCAN+rVV10": -0.5, "optB88-vdW": -0.63, "RPBE": 0.44, "signs": "differ, but only by RPBE's"}, "entrance": "PET-MAD pressed the molecule through the layer onto the slab and lifted it off in several ways, and DFT relaxed only the highest point of the lowest one or two, with the height of its centre held and springs that keep its bonds from stretching far, which can raise it. A point whose layer then moved by over 0.8 Å is passed over, so the easiest way in may be lower. It lay 6.1 Å from the slab, and at -0.42 eV against the free molecule in rev-vdW-DF2. So no clear barrier over the gas was seen, but the potential may hide one further in. The layer moved by up to 0.4 Å in that relaxation, so a point further in may lie higher.", "rates": {"about": "By transition-state theory, at kT/h over the highest in free energy of the top and the two sides, with no tunnelling, diffusion or count of equivalent paths. Where two fragments meet, a constant is per site, and is to be multiplied by both coverages. The adsorbate's atoms vibrate harmonically on a rigid slab, with imaginary modes and those under 50 cm⁻¹ raised to that, which understates the entropy of what is loosely bound. They leave out the layer's own vibrations and the entropy of its arrangements. The products apart have no energy here, so no rise to them is counted.", "°C": [200, 300, 400], "forward": {"rev-vdW-DF2_zero_point_change_to_the_top_eV": -0.12, "rev-vdW-DF2_prefactor_over_the_top_at_300_°C_per_s": "5.6e+13", "log10_rate_constant_per_s": {"rev-vdW-DF2": [9.3, 10.1, 10.8], "r²SCAN+rVV10": [8.3, 9.3, 10.1], "optB88-vdW": [9.4, 10.3, 10.9], "RPBE": [10.3, 11.0, 11.6], "range": [2.0, 1.7, 1.5], "range_without_RPBE": [1.1, 1.0, 0.8]}}, "from_the_gas": {"about": "Of an ideal gas that is trapped at every collision, and then either leaves or takes this step, on 15 sites a nm². It assumes a free way to where the path begins, which may be a ready hole in the layer, so the real chance may be orders of magnitude lower.", "collisions_per_site_and_s_at_10_Pa": [8600.0, 7800.0, 7200.0], "log10_chance_per_collision_if_the_way_in_is_free": {"rev-vdW-DF2": [0.0, 0.0, 0.0], "r²SCAN+rVV10": [0.0, 0.0, 0.0], "optB88-vdW": [0.0, 0.0, 0.0], "RPBE": [-6.1, -5.8, -5.6], "range": [6.1, 5.8, 5.6], "range_without_RPBE": [0.0, 0.0, 0.0]}}}, "in_rev-vdW-DF2": {"apart": {"AlH3(N(CH3)3)*": "Al to 4 Al and 1 Cu; H to 1 Al (×3); Al to a spectator's O", "H*": "H to 2 Al"}, "along_the_path": {"before": {"eV_against_the_top_on_the_structures_mesh": -0.5, "parting_Al1–H15_Å": 1.66, "bonded": "Al to 3 Al; H to 1 Al (×3)"}, "top": {"eV_against_the_top_on_the_structures_mesh": 0.0, "parting_Al1–H15_Å": 2.68, "bonded": "Al to 3 Al; H to 1 Al (×3)"}, "after": {"eV_against_the_top_on_the_structures_mesh": -0.55, "parting_Al1–H15_Å": 4.07, "bonded": "Al to 3 Al; H to 2 Al; H to 1 Al (×2)"}}, "at_the_top": {"bonds_to_the_slab_Å": {"Al1–Al(s)": [2.59, 2.6, 2.86], "H15–Al(s)": [1.69], "H16–Al(s)": [1.8], "H17–Al(s)": [1.87]}, "own_bonds_Å": {"Al1–N6": 1.99, "N6–C7": 1.5, "Al1–H16": 1.68, "Al1–H17": 1.7}, "bader_charge_e": -1.04, "bader_charges_e": {"Al1": 1.23, "C2": 0.27, "N6": -1.18, "C7": 0.27, "C11": 0.25}, "work_function_eV": {"the_layer_alone": 5.09, "with_it": 4.33}, "wavenumbers_cm-1": "424i 73 91 110 136 140 142 209 238 248 280 290 364 411 420 423 473 543 601 797 947 966 977 1040 1081 1090 1122 1221 1225 1228 1397 1401 1411 1428 1436 1438 1440 1456 1462 1468 1484 1523 2947 2948 2958 3034 3037 3064 3071 3082 3106", "to_the_nearest_spectators_Å": ["H3–F(l) 2.18", "H4–F(l) 2.22", "H10–F(l) 2.42"]}}, "notes": ["Some of the clean face's values are from a cell of another width."], "notes_on_the_results": {"doubts": ["AlH3(N(CH3)3)*, with the layer, moves an atom of the slab by about 0.9 Å, so it doesn't simply lie on the face as that was cut."]}, "run_times": ["a search for a fragment's layers with the learned potential PET-MAD (208 atoms): 3,384 s on 16 vCPUs (AMD EPYC).", "anneals by molecular dynamics, and relaxations with a learned potential, and not DFT (166 atoms): 98 s on one shared H100.", "relaxations with a learned potential, and not DFT (166 atoms): 2 s on one shared H100.", "rev-vdW-DF2 relaxation of a slab in our DFT code, 5 runs (166 atoms): 114 to 230 s each on 16 vCPUs (AMD EPYC).", "rev-vdW-DF2 single point on a slab in our DFT code, with a search for lower electronic states, 4 runs (166 atoms): 70 to 302 s each on 16 vCPUs (AMD EPYC, Intel Xeon).", "a search for a fragment's poses with the learned potential PET-MAD (127 atoms): 2,120 s on 16 vCPUs (Intel Xeon).", "a search for a step's saddles with the learned potential PET-MAD, 2 runs (127 to 183 atoms): 2,092 to 4,755 s each on 16 vCPUs (AMD EPYC, Intel Xeon).", "a search for a fragment's poses among spectators with the learned potential PET-MAD (183 atoms): 5,324 s on 16 vCPUs (AMD EPYC).", "rev-vdW-DF2 search for a saddle and its ends in our DFT code, with the learned potential PET-MAD choosing the steps (183 atoms): 1,878 s on 16 vCPUs (AMD EPYC).", "a run of our DFT code that needed more memory, 2 runs (166 to 183 atoms): 320 to 873 s each on 16 vCPUs (AMD EPYC, Intel Xeon).", "rev-vdW-DF2 single point on a slab in our DFT code, with a search for lower electronic states, 2 runs (166 to 183 atoms): 151 to 435 s each on 32 vCPUs (AMD EPYC, Intel Xeon).", "r²SCAN+rVV10 single point on a slab in our DFT code, with a search for lower electronic states, 3 runs (166 to 183 atoms): 290 to 933 s each on 16 vCPUs (AMD EPYC, Intel Xeon).", "optB88-vdW single point on a slab in our DFT code, with a search for lower electronic states, 3 runs (166 to 183 atoms): 140 to 258 s each on 16 vCPUs (AMD EPYC, Intel Xeon).", "RPBE single point on a slab in our DFT code, with a search for lower electronic states, 3 runs (166 to 183 atoms): 88 to 142 s each on 16 vCPUs (AMD EPYC, Intel Xeon).", "rev-vdW-DF2 force constants of an adsorbate by finite differences in our DFT code, 3 runs (183 atoms): 1,181 to 1,719 s each on 16 vCPUs (AMD EPYC, Intel Xeon)."]}